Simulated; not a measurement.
{"formula": "Sr3Fe2O4Cl2", "space_group": "I4/mmm", "property": "altermagnetism and spin splitting", "method": {"name": "r²SCAN+U (U = 2.5 eV on Fe)", "program": "dft", "known_error": "Its classing of a given order agreed with a second analysis for all 137 antiferromagnets in our tests, so it is as sure as the calculated order and structure."}, "notes": ["The remaining notes are on the crystal's structure and ground state.", "In our tests on oxides, the gap in r²SCAN with a U missed measured ones by 0.5 eV on average, and was about as often too wide as too narrow.", "r²SCAN+U can choose the wrong magnetic order, or give one to a crystal that really has none."], "caution": "The crystal's structure or ground state is in some doubt; see the notes after the results.", "structure": {"cell": {"a": 4.023, "c": 22.652}, "sites": [["Sr", "2a", 0, 0, 0], ["Sr", "4e", 0, 0, 0.1516], ["Fe", "4e", 0, 0, 0.4265], ["O", "8g", 0, 0.5, 0.0774], ["Cl", "4e", 0, 0, 0.2955]], "relaxed_in": "r²SCAN+U (U = 2.5 eV on Fe)", "starting_structure": "a calculated one from the Materials Project"}, "values": {"is_altermagnet": false, "largest_spin_moment_within_a_sphere_μB": 3.4}, "measured": ["Measured: ordered moment 2.82 μB (for Fe)."], "ground_state": {"method": "r²SCAN+U", "program": "dft", "energy_above_hull_meV_per_atom": 41, "magnetic_order": "antiferromagnetic"}, "notes_on_the_results": {"notes": ["In the calculated order, spins are opposed in all of the Fe–Fe pairs at 3.33 Å and in all at 4.02 Å. The real crystal's pattern can be another.", "It isn't an altermagnet, since a translation takes one spin's atoms to the other's, which makes the two spins' bands the same at every k-point. None of the orders that were searched is one.", "The remaining notes are on the crystal's structure and ground state.", "The lowest calculated mixture of competing phases rests on the fitted energy of Fe, with which that metal's compounds are usually off by 0.1 eV for each of its atoms, and seldom by over 0.3. Alloys and other metal-rich compounds of Fe are left out in r²SCAN+U, and one of them might lower the mixture."]}}